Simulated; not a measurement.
{"formula": "Bi2Ge3Te6", "space_group": "R-3m", "property": "electric field gradients and quadrupole couplings", "method": {"name": "r²SCAN+rVV10", "program": "dft", "known_error": "In our tests on 74 crystals, 83 quadrupole couplings of various elements lay typically 10% from the measured ones, and within 25% four times in five, though small ones can be far off."}, "notes": ["The gradients are for atoms at rest. Vzz is the tensor's principal value of largest size. A coupling is the size of eQVzz/h, for the isotope's tabulated quadrupole moment Q (Stone, IAEA, INDC(NDS)-0833, 2021, and for Bi arXiv:2503.19488). A site's number counts its element's sites in the structure's order. The gradients are calculated with harder PAW data than usual, which can change the gradients at elements other than Bi by about a tenth.", "Spin–orbit coupling is left out, which can move the gradients at and beside Bi and Te. In our tests it moved some heavy elements' by next to nothing, and Bi's in Bi₂Se₃ by over half.", "The remaining notes are on the crystal's structure and ground state.", "The ground state's two gaps alone don't show whether spin–orbit coupling has inverted the bands.", "Without spin–orbit coupling, the gap in r²SCAN+rVV10 of a compound of Pb, Bi or Po can be far wider than the real one, as it is in PbTe and Bi₂Te₃.", "With spin–orbit coupling a gap in r²SCAN+rVV10 is usually too narrow, unless the bands are inverted, so it needn't be nearer the real one than the gap without."], "structure": {"cell": {"a": 4.282, "c": 62.696}, "sites": [["Bi", "6c", 0, 0, 0.4475], ["Ge", "3a", 0, 0, 0], ["Ge", "6c", 0, 0, 0.2795], ["Te", "6c", 0, 0, 0.0803], ["Te", "6c", 0, 0, 0.191], ["Te", "6c", 0, 0, 0.3602]], "relaxed_in": "r²SCAN+rVV10", "starting_structure": "a guess, made by putting other elements into another crystal's structure, and relaxing or resizing it with learned potentials"}, "values": {"sites": {"Bi": {"Vzz_1e21_V_per_m2": 3.3, "asymmetry": 0.0, "Vzz_axis": "along c", "isotope": "209Bi", "quadrupole_coupling_size_MHz": 33.7, "highest_NQR_line_MHz": 5.62}, "Ge1": {"Vzz_1e21_V_per_m2": -0.133, "asymmetry": 0.0, "isotope": "73Ge", "quadrupole_coupling_size_MHz": 0.629, "highest_NQR_line_MHz": 0.105}, "Ge2": {"Vzz_1e21_V_per_m2": 0.27, "asymmetry": 0.0, "isotope": "73Ge", "quadrupole_coupling_size_MHz": 1.3, "highest_NQR_line_MHz": 0.217}, "Te1": {"Vzz_1e21_V_per_m2": 5.7, "asymmetry": 0.0}, "Te2": {"Vzz_1e21_V_per_m2": 0.006, "asymmetry": 0.0}, "Te3": {"Vzz_1e21_V_per_m2": -2.99, "asymmetry": 0.0}}}, "ground_state": {"method": "r²SCAN+rVV10", "program": "dft", "energy_above_hull_meV_per_atom": 43, "magnetic_order": "none"}, "notes_on_the_results": {"notes": ["By Löwdin's projections, Bi's p orbital along the axis of Vzz holds 0.87 electrons, and the two across it 0.89 each on average. These counts move charge from anions to cations, so they compare only between sites with like neighbours, and to about 0.03 electron. In our tests an imbalance of under 0.2 electron followed the gradient poorly."]}, "run_times": {"this_property": ["r²SCAN+rVV10 single point with electric field gradients (11 atoms, 169 k-points, 800 eV cutoff): 30 s on 4 vCPUs (AMD EPYC).", "r²SCAN+rVV10 single point (11 atoms, 169 k-points): 18 s on 4 vCPUs (AMD EPYC).", "Together these used 3.2 vCPU-minutes."]}}